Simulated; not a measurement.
{"formula": "Ni2VGa", "space_group": "Fm-3m", "property": "relaxed structure and ground state", "method": {"name": "BEEF-vdW", "program": "VASP 6.6.1", "in_general": "The crystal is relaxed with density functional theory in VASP, a plane-wave PAW code, using BEEF-vdW, a nonlocal van der Waals functional that was trained on molecules, solids and surfaces, with spin. DFT starts from a learned potential's guess (PET-MAD or PET-OMat) where that lies near the starting structure, and from the starting structure too where the guess goes far. A few collinear magnetic orders are tried wherever a moment survives, and the relaxation keeps the starting symmetry unless such an order lowers it. All this is at 0 K, for perfectly ordered crystals, without zero-point energy, spin–orbit coupling or a Hubbard U. VASP gives the energies, forces and stresses, and our own optimiser moves the atoms and the cell, with the stress corrected for the finite cutoff."}, "structure": {"cell": {"a": 5.83}, "sites": [["Ni", "8c", 0.25, 0.25, 0.25], ["V", "4a", 0, 0, 0], ["Ga", "4b", 0.5, 0.5, 0.5]], "relaxed_in": "BEEF-vdW", "starting_structure": "a measured one from the Crystallography Open Database", "before_relaxation": {"space_group": "Fm-3m", "cell": {"a": 5.806}, "sites": [["Ni", "8c", 0.25, 0.25, 0.25], ["V", "4a", 0, 0, 0], ["Ga", "4b", 0.5, 0.5, 0.5]]}}, "values": {"volume_Å3_per_atom": 12.39, "density_g_per_cm3": 7.98, "formation_energy_eV_per_atom": -0.266, "band_gap_eV": 0.0, "magnetic_order": "none"}, "measured": ["Measured at an unlisted temperature: a = 5.806 Å (Dopovidi Akademii Nauk Ukrains'koi RSR, page 1329, 1962; COD 1522462). The relaxed volume is 1.2% larger."], "notes_on_the_results": {"notes": ["Relaxed Ni₂VGa: space group Fm-3m, 4 atoms in the primitive cell, 12.39 Å³ per atom, 7.98 g/cm³", "Neighbours: Ni has 4 Ga at 2.52 Å, 4 V at 2.52 Å and 6 Ni at 2.92 Å. V has 8 Ni at 2.52 Å and 6 Ga at 2.92 Å. Ga has 8 Ni at 2.52 Å and 6 V at 2.92 Å.", "Formation energy: −0.266 eV per atom, from ferromagnetic fcc Ni (space group Fm-3m), bcc V (space group Im-3m) and α-Ga (space group Cmce).", "Magnetism: no moments. No lower state came from starting with parallel or opposed spins.", "Band gap (BEEF-vdW): none, so it is a metal. The density of states at the Fermi level, averaged over about 0.1 eV, is 0.84 per eV per atom."]}, "run_times": {"this_calculation": ["VASP, BEEF-vdW single point, 8 runs (light settings): from 25 s (4 atoms, 8×8×8 k-mesh) to 6.5 min (8 atoms, 256 k-points, spin-polarised) on 16 vCPUs, summing to 17 min.", "The learned potential PET-OMat, finite-difference Hessian to precondition DFT's relaxation, 2 runs (4 atoms): 7 to 9 s each on 4 vCPUs (Intel Xeon).", "VASP, BEEF-vdW relaxation, 2 runs (4 atoms, 3 steps): 56 s (7×7×7 k-mesh) and 2.7 min (13×13×13 k-mesh) on 16 vCPUs.", "VASP, BEEF-vdW single point with band energies (4 atoms, 1,024 k-points, bands at 96 k-points): 76 s on 16 vCPUs (AMD EPYC).", "Together these used 5.8 vCPU-hours."]}}